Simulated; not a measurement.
{"material": "ErSi on InGaP₂(001)", "family": "semiconductors under one contact", "design": {"semiconductor": "InGaP2", "face": "(001)", "contact": "ErSi"}, "name": "ErSi on InGaP₂(001)", "semiconductor": "InGaP2", "semiconductor_face": "(001)", "contact": "ErSi", "contact_structure": "CrB type", "contact_space_group": "Cmcm", "spin": "none, so any magnetic order is left out", "terminating_element": null, "segregated_element": null, "method": "Periodic cells of alternating semiconductor and contact, each with two interfaces and its own orientation of the contact, which takes the strain. The learned potential PET-MAD chose each cell's endings and arrangement. Our DFT code then relaxed all but the semiconductor's middle in r²SCAN (PAW, 480 eV). A barrier joins r²SCAN's Fermi level to the bulk's HSE06 band edges through the electrostatic potential in that middle, with spin–orbit coupling in the valence edge. It and the interface energy are means of the cell's two interfaces. The interface energy is against the bulk semiconductor and the strained contact, whose strain energy is the learned potential's, at the chemical potentials given, which are in the middle of any range that is left free, and against the pure element for any added atoms. That with no reservoir has each cell at the potentials that favour it least, of those that the two crystals allow with the difference between the two mixed elements held as given. A relaxation has settled once its forces are under 0.12 eV/Å and the next step promises under 0.03 eV, or once they are under 0.35 eV/Å and two steps have gained under 0.03 eV.", "check_against_measurements": {"summary": "The calculated electron barriers were compared with 84 published values, for cleanly laid metals and a few silicides on 16 semiconductors, and their difference between two semiconductors under one contact was 0.42 eV off (root mean square), or 0.38 eV without two partly finished cases. Diamond, SiC, GaN and ZnO were then set aside, as their barriers had been 0.6 to 1.2 eV off in separate checks of changing the contact, and on the other eleven it was 0.30 eV off, against 0.58 eV for predicting none, with barriers that were 0.16 eV too low on average, and nearly 0.4 eV on ZnS, ZnTe and CdTe. The difference between two contacts on one III–V crystal was worse than predicting none, and so was that between two nitrides or other such compounds on Si or Ge. On Ge, counting a later comparison, six of the seven contacts that were calculated under 0.35 eV measure 0.49 to 0.60. The ordered alloys, InAs, GaSb, AlSb, AlP, BP, BAs, BeTe, CdSe, the polar faces of CdS, compound contacts on any of these but Si and Ge, hole barriers, interface energies and the effect of changing the face are unchecked.", "properties": {"electron barrier": {"bar": "missed, with an error in a change of 0.42 eV, against a bar of 0.40 and 1.50 for predicting no change, once two partly finished cases are counted", "least_change_taken_as_resolved": "0.45 eV"}}, "failed": {"a barrier's change between two contacts on one III–V crystal": "an error in a change of 0.22 eV, against a bar of 0.40 and 0.17 for predicting no change", "a barrier's change between two nitrides or other such compounds on Si or Ge": "an error in a change of 0.36 eV, against a bar of 0.40 and 0.26 for predicting no change"}}, "known_limit": "Where our DFT code holds a lanthanide's 4f shell in the core, it uses pslibrary's PAW files with an added f projector. That projector was set by agreement with VASP, so a repeat in VASP isn't wholly independent.", "notes": ["the 4f electrons of Er are held in the core, as for a trivalent atom", "every interface is clean and at 0 K; the search lets the outer 3 to 4 Å of each crystal mix, which for a reactive metal can take up most or all of the contact, as that may be only 11 Å thick", "the search is short and can miss the lowest arrangement, and the barriers have no image lowering or band bending", "the k-mesh is shifted to leave out the zone's centre, so states at a band's very edge aren't sampled; a negative barrier means that the Fermi level lies in the band, and its size is rough", "VASP supplied the band edges' small steps from the k-mesh to the true extrema, and the spin–orbit shift", "the learned potential was given Y in place of Er", "the two mixed elements' chemical potentials differ as the energies of formation of InP and GaP do, or as nearly as the contact allows", "InGaP₂ is an ordered crystal, which stands for the alloy with equal parts"], "caution": "Some of these results are doubtful; see the notes after them.", "electron_barrier_eV": 0.54, "hole_barrier_eV": 1.19, "hse06_band_gap_eV": 1.73, "interface_energy_J_per_m2": -1.34, "interface_energy_with_no_reservoir_J_per_m2": -0.02, "values_are": "means over the cells", "cells_without_a_result": 0, "barrier_standard_error_eV": 0.11, "barrier_standard_error_is": "from these cells' scatter", "chemical_potentials_against_the_elements_eV": {"In": -0.35, "Ga": -0.64, "P": -0.35, "Er": -0.9, "Si": -0.9}, "cells": [{"contact_face": "(010)", "contact_strains_percent": [5.5, -5.2], "area_angstrom2": 64.1, "formula": "Er26Ga16In16P36Si16", "electron_barrier_eV": 0.65, "hole_barrier_eV": 1.08, "interface_energy_J_per_m2": -1.51, "k_mesh": [4, 4, 1], "largest_force_eV_per_angstrom": 0.108, "relaxation_settled": true, "thickest_mixed_layer_angstrom": 2.7, "contact_atoms": 42, "contact_atoms_over_3.6_angstrom_from_the_semiconductors": 24, "structure_from_the_learned_potential": {"lattice_angstrom": [[8.004, 0.0, 0.0], [0.0, 8.004, 0.0], [-1.974, 1.919, 39.231]], "species": ["Si", "Si", "Si", "Si", "Er", "Er", "Er", "Er", "Er", "Er", "Er", "Er", "P", "P", "P", "P", "Er", "Er", "In", "In", "In", "In", "P", "P", "P", "P", "Ga", "Ga", "Ga", "Ga", "P", "P", "P", "P", "In", "In", "In", "In", "P", "P", "P", "P", "Ga", "Ga", "Ga", "Ga", "P", "P", "P", "P", "In", "In", "In", "In", "P", "P", "P", "P", "Ga", "Ga", "Ga", "Ga", "P", "P", "P", "P", "In", "In", "In", "In", "P", "P", "P", "P", "Ga", "Ga", "Ga", "Ga", "P", "P", "P", "P", "Er", "Er", "Er", "Er", "Er", "Er", "Er", "Er", "Si", "Si", "Si", "Si", "Si", "Si", "Si", "Si", "Er", "Er", "Er", "Er", "Er", "Er", "Er", "Er", "Si", "Si", "Si", "Si"], "cartesian_positions_angstrom": [[2.012, 5.999, -16.595], [6.014, 1.979, -16.593], [2.012, 1.979, -16.593], [6.014, 5.999, -16.594], [4.015, 3.989, -15.888], [0.013, 3.989, -15.888], [4.015, 7.99, -15.857], [0.013, 7.99, -15.857], [6.008, 2.008, -13.219], [2.006, 2.008, -13.219], [6.007, 5.968, -13.216], [2.005, 5.968, -13.215], [0.003, 3.989, -13.172], [4.005, 3.989, -13.172], [4.005, 7.992, -13.114], [0.003, 7.992, -13.114], [0.01, 0.006, -10.328], [4.012, 0.006, -10.328], [6.006, 2.564, -10.027], [2.004, 2.564, -10.027], [6.011, 5.449, -10.021], [2.009, 5.449, -10.021], [4.003, 2.017, -8.364], [0.0, 2.017, -8.364], [0.004, 5.994, -8.363], [4.006, 5.994, -8.363], [0.005, 0.004, -7.009], [0.002, 4.006, -7.023], [4.008, 8.008, -7.009], [4.004, 4.006, -7.023], [6.008, -0.0, -5.715], [6.006, 4.002, -5.72], [2.006, 8.004, -5.715], [2.004, 4.002, -5.72], [6.003, 6.003, -4.164], [6.003, 2.001, -4.164], [2.001, 6.003, -4.164], [2.001, 2.001, -4.164], [8.004, 6.003, -2.616], [0.0, 2.001, -2.616], [4.002, 6.003, -2.616], [4.002, 2.001, -2.616], [0.0, 0.0, -1.308], [0.0, 4.002, -1.308], [4.002, 8.004, -1.308], [4.002, 4.002, -1.308], [6.003, 0.0, 0.0], [6.003, 4.002, 0.0], [2.001, 8.004, 0.0], [2.001, 4.002, 0.0], [6.003, 6.003, 1.549], [6.003, 2.001, 1.549], [2.001, 6.003, 1.549], [2.001, 2.001, 1.549], [8.004, 6.003, 3.098], [0.0, 2.001, 3.098], [4.002, 6.003, 3.098], [4.002, 2.001, 3.098], [0.0, 0.0, 4.406], [0.0, 4.002, 4.406], [4.002, 8.004, 4.406], [4.002, 4.002, 4.406], [6.003, -0.001, 5.761], [6.004, 3.992, 5.683], [2.002, 7.994, 5.683], [2.002, 4.001, 5.761], [2.002, 1.936, 7.26], [6.004, 5.938, 7.259], [6.005, 2.059, 7.276], [2.002, 6.061, 7.276], [4.012, 5.992, 8.864], [3.995, 1.992, 8.864], [-0.007, 5.994, 8.864], [0.01, 1.99, 8.865], [4.698, 7.994, 10.0], [0.696, 3.992, 10.0], [7.306, 7.994, 10.002], [3.304, 3.992, 10.002], [4.065, 3.909, 12.291], [0.063, 7.911, 12.291], [3.969, 7.912, 12.295], [7.971, 3.91, 12.295], [6.02, 1.872, 12.579], [2.018, 5.875, 12.581], [6.02, 5.938, 12.603], [2.018, 1.936, 12.603], [0.022, 7.912, 15.048], [4.024, 3.91, 15.048], [0.028, 3.911, 15.05], [4.03, 7.912, 15.05], [2.024, 1.91, 15.684], [6.026, 5.912, 15.684], [2.024, 5.911, 15.691], [6.026, 1.909, 15.691], [4.037, 5.909, 17.288], [4.04, 1.907, 17.286], [0.038, 5.909, 17.289], [0.035, 1.907, 17.286], [2.039, 3.907, 18.046], [2.039, 7.911, 18.043], [6.041, 3.909, 18.043], [6.042, 7.909, 18.046], [4.041, 5.908, 20.326], [4.042, 1.906, 20.324], [0.04, 5.908, 20.326], [0.039, 1.906, 20.324], [2.039, 3.9, 21.085], [2.039, 7.918, 21.083], [6.041, 3.9, 21.084], [6.041, 7.917, 21.084]]}, "structure_relaxed_in_r2scan": {"lattice_angstrom": [[8.004, 0.0, 0.0], [0.0, 8.004, 0.0], [-1.971, 1.921, 39.016]], "species": ["Si", "Si", "Si", "Si", "Er", "Er", "Er", "Er", "Er", "Er", "Er", "Er", "P", "P", "P", "P", "Er", "Er", "In", "In", "In", "In", "P", "P", "P", "P", "Ga", "Ga", "Ga", "Ga", "P", "P", "P", "P", "In", "In", "In", "In", "P", "P", "P", "P", "Ga", "Ga", "Ga", "Ga", "P", "P", "P", "P", "In", "In", "In", "In", "P", "P", "P", "P", "Ga", "Ga", "Ga", "Ga", "P", "P", "P", "P", "In", "In", "In", "In", "P", "P", "P", "P", "Ga", "Ga", "Ga", "Ga", "P", "P", "P", "P", "Er", "Er", "Er", "Er", "Er", "Er", "Er", "Er", "Si", "Si", "Si", "Si", "Si", "Si", "Si", "Si", "Er", "Er", "Er", "Er", "Er", "Er", "Er", "Er", "Si", "Si", "Si", "Si"], "cartesian_positions_angstrom": [[2.01, 6.0, -16.466], [6.012, 1.982, -16.466], [2.01, 1.982, -16.466], [6.012, 6.0, -16.466], [4.011, 3.992, -15.846], [0.009, 3.991, -15.846], [4.011, 7.993, -15.837], [0.009, 7.994, -15.837], [6.011, 2.026, -13.259], [2.008, 2.026, -13.259], [6.01, 5.965, -13.257], [2.009, 5.965, -13.257], [0.007, 3.996, -13.133], [4.009, 3.995, -13.133], [4.008, 7.998, -13.129], [0.006, 7.998, -13.129], [0.005, -0.0, -10.407], [4.007, -0.0, -10.407], [6.006, 2.552, -10.066], [2.004, 2.552, -10.066], [6.008, 5.455, -10.064], [2.006, 5.455, -10.064], [4.005, 1.993, -8.392], [0.003, 1.993, -8.392], [0.004, 6.013, -8.39], [4.006, 6.013, -8.39], [0.001, 0.002, -7.022], [0.003, 4.003, -7.05], [4.003, 8.006, -7.022], [4.005, 4.003, -7.05], [6.004, 0.0, -5.711], [6.005, 4.002, -5.725], [2.002, 8.004, -5.711], [2.003, 4.002, -5.725], [6.003, 6.003, -4.164], [6.003, 2.001, -4.164], [2.001, 6.003, -4.164], [2.001, 2.001, -4.164], [8.004, 6.003, -2.616], [0.0, 2.001, -2.616], [4.002, 6.003, -2.616], [4.002, 2.001, -2.616], [0.0, 0.0, -1.308], [0.0, 4.002, -1.308], [4.002, 8.004, -1.308], [4.002, 4.002, -1.308], [6.003, 0.0, 0.0], [6.003, 4.002, 0.0], [2.001, 8.004, 0.0], [2.001, 4.002, 0.0], [6.003, 6.003, 1.549], [6.003, 2.001, 1.549], [2.001, 6.003, 1.549], [2.001, 2.001, 1.549], [8.004, 6.003, 3.098], [0.0, 2.001, 3.098], [4.002, 6.003, 3.098], [4.002, 2.001, 3.098], [0.0, 0.0, 4.406], [0.0, 4.002, 4.406], [4.002, 8.004, 4.406], [4.002, 4.002, 4.406], [6.004, 0.002, 5.766], [6.003, 3.996, 5.682], [2.001, 7.998, 5.682], [2.002, 4.004, 5.766], [2.003, 1.932, 7.282], [6.005, 5.934, 7.282], [6.005, 2.067, 7.298], [2.003, 6.069, 7.298], [4.013, 5.998, 8.872], [3.996, 1.994, 8.873], [-0.007, 5.996, 8.873], [0.011, 1.996, 8.873], [4.708, 7.998, 10.035], [0.706, 3.996, 10.035], [7.31, 7.997, 10.034], [3.308, 3.996, 10.035], [4.048, 3.903, 12.315], [0.046, 7.905, 12.314], [3.987, 7.904, 12.318], [7.989, 3.902, 12.318], [6.019, 1.892, 12.673], [2.017, 5.894, 12.675], [6.02, 5.913, 12.688], [2.018, 1.91, 12.687], [0.021, 7.916, 15.067], [4.023, 3.914, 15.067], [0.02, 3.914, 15.068], [4.022, 7.915, 15.068], [2.021, 1.91, 15.623], [6.023, 5.912, 15.621], [2.02, 5.914, 15.62], [6.022, 1.911, 15.622], [4.037, 5.911, 17.344], [4.034, 1.91, 17.341], [0.031, 5.911, 17.343], [0.035, 1.909, 17.341], [2.034, 3.912, 17.975], [2.034, 7.911, 17.976], [6.036, 3.909, 17.976], [6.036, 7.914, 17.975], [4.04, 5.911, 20.25], [4.038, 1.91, 20.244], [0.036, 5.911, 20.25], [0.039, 1.91, 20.244], [2.038, 3.906, 20.933], [2.038, 7.917, 20.933], [6.04, 3.905, 20.933], [6.04, 7.918, 20.933]]}}, {"contact_face": "(010)", "contact_strains_percent": [5.5, -5.2], "area_angstrom2": 80.1, "formula": "Er33Ga20In20P45Si20", "electron_barrier_eV": 0.43, "hole_barrier_eV": 1.3, "interface_energy_J_per_m2": -1.18, "rough_electron_barriers_at_the_semiconductors_upper_and_lower_faces_from_the_field_in_its_middle_eV": [0.23, 0.63], "depth_of_the_deepest_atom_whose_bonding_differs_from_the_bulks_angstrom": 3.9, "k_mesh": [4, 4, 1], "largest_force_eV_per_angstrom": 0.082, "relaxation_settled": true, "thickest_mixed_layer_angstrom": 2.7, "contact_atoms": 53, "contact_atoms_over_3.6_angstrom_from_the_semiconductors": 30, "structure_from_the_learned_potential": {"lattice_angstrom": [[4.002, 8.004, 0.0], [-8.004, 4.002, 0.0], [1.21, -2.848, 39.255]], "species": ["Si", "Si", "Si", "Si", "Si", "Er", "Er", "Er", "Er", "Er", "Er", "Er", "Er", "Er", "Er", "P", "P", "P", "P", "P", "Er", "In", "In", "In", "In", "In", "P", "P", "P", "P", "P", "Ga", "Ga", "Ga", "Ga", "Ga", "P", "P", "P", "P", "P", "In", "In", "In", "In", "In", "P", "P", "P", "P", "P", "Ga", "Ga", "Ga", "Ga", "Ga", "P", "P", "P", "P", "P", "In", "In", "In", "In", "In", "P", "P", "P", "P", "P", "Ga", "Ga", "Ga", "Ga", "Ga", "P", "P", "P", "P", "P", "In", "In", "In", "In", "In", "P", "P", "P", "Ga", "P", "P", "Er", "Ga", "Ga", "Er", "Ga", "Ga", "Er", "P", "P", "P", "Er", "P", "P", "Er", "Er", "Er", "Er", "Er", "Er", "Er", "Er", "Si", "Si", "Si", "Si", "Si", "Si", "Si", "Si", "Si", "Si", "Er", "Er", "Er", "Er", "Er", "Er", "Er", "Er", "Er", "Er", "Si", "Si", "Si", "Si", "Si"], "cartesian_positions_angstrom": [[0.942, 6.539, -16.062], [-4.636, 7.319, -16.052], [0.143, 0.913, -16.041], [-1.435, 9.723, -16.02], [-2.268, 4.129, -16.015], [0.547, 3.716, -15.435], [-4.247, 10.117, -15.396], [-5.052, 4.539, -15.306], [-2.649, 1.325, -15.299], [-1.849, 6.916, -15.284], [1.021, 6.423, -13.043], [-1.475, 9.78, -12.971], [-2.256, 4.123, -12.851], [0.167, 0.915, -12.865], [-4.719, 7.364, -12.803], [0.473, 3.68, -12.761], [-4.22, 10.136, -12.68], [-5.063, 4.58, -12.458], [1.323, 9.268, -12.378], [-1.752, 6.937, -12.291], [0.024, 7.986, -10.202], [2.168, 5.592, -10.221], [-2.158, 10.205, -10.046], [-5.901, 6.532, -9.939], [-1.986, 2.61, -9.911], [-2.098, 5.487, -9.86], [0.037, 2.01, -8.476], [0.01, 5.987, -8.357], [-4.011, 2.004, -8.318], [-4.052, 10.024, -8.381], [-4.025, 5.982, -8.308], [-4.016, 4.024, -6.965], [-3.962, 8.031, -7.048], [-0.024, 0.007, -7.09], [0.02, 3.966, -7.034], [0.007, 7.986, -6.948], [-6.042, 3.998, -5.732], [2.021, 4.005, -5.74], [2.025, 8.009, -5.723], [-1.982, 3.992, -5.723], [-2.001, 8.01, -5.709], [-2.001, 10.005, -4.164], [-6.003, 6.003, -4.164], [2.001, 6.003, -4.164], [-2.001, 2.001, -4.164], [-2.001, 6.003, -4.164], [0.0, 10.005, -2.616], [-4.002, 6.003, -2.616], [-4.002, 10.005, -2.616], [0.0, 2.001, -2.616], [0.0, 6.003, -2.616], [-4.002, 4.002, -1.308], [-4.002, 8.004, -1.308], [0.0, 0.0, -1.308], [0.0, 4.002, -1.308], [0.0, 8.004, -1.308], [-6.003, 4.002, 0.0], [2.001, 4.002, 0.0], [2.001, 8.004, 0.0], [-2.001, 4.002, 0.0], [-2.001, 8.004, 0.0], [-2.001, 10.005, 1.549], [-6.003, 6.003, 1.549], [2.001, 6.003, 1.549], [-2.001, 2.001, 1.549], [-2.001, 6.003, 1.549], [0.0, 10.005, 3.098], [-4.002, 6.003, 3.098], [-4.002, 10.005, 3.098], [0.0, 2.001, 3.098], [0.0, 6.003, 3.098], [-4.002, 4.002, 4.406], [-4.002, 8.004, 4.406], [0.0, 0.0, 4.406], [0.0, 4.002, 4.406], [0.0, 8.004, 4.406], [-6.001, 3.868, 5.733], [2.025, 4.044, 5.76], [2.025, 8.059, 5.751], [-2.006, 4.003, 5.748], [-2.041, 8.033, 5.669], [-5.871, 5.92, 7.117], [-1.982, 6.059, 7.202], [-1.88, 9.912, 7.413], [2.214, 6.097, 7.301], [-1.924, 2.05, 7.353], [0.107, 6.338, 8.729], [0.188, 1.92, 8.824], [-4.087, 6.159, 8.913], [-0.671, 8.597, 9.418], [-3.202, 2.466, 9.654], [-4.411, 10.123, 9.648], [1.908, 3.926, 10.13], [-7.364, 4.131, 10.33], [-4.702, 4.258, 10.329], [-1.801, 5.928, 10.563], [-1.078, 2.908, 10.694], [-2.872, 8.644, 10.785], [0.168, 9.616, 12.482], [-3.417, 4.559, 12.626], [-0.981, 1.284, 12.629], [-0.291, 6.837, 12.797], [2.583, 6.487, 12.906], [-5.87, 7.693, 12.84], [-2.605, 10.052, 12.849], [-6.213, 4.86, 13.081], [-0.595, 4.084, 13.278], [-3.119, 7.306, 13.351], [-1.068, 1.271, 15.505], [-3.471, 4.424, 15.531], [-0.219, 6.899, 15.576], [-2.611, 10.068, 15.586], [-5.85, 7.679, 15.603], [-6.258, 4.87, 16.223], [-0.658, 4.071, 16.257], [-3.039, 7.255, 16.292], [2.58, 6.488, 16.235], [0.168, 9.671, 16.372], [-4.638, 6.066, 17.838], [0.958, 5.281, 17.844], [-1.437, 8.466, 17.882], [-3.846, 11.688, 17.803], [-2.241, 2.871, 17.84], [-4.242, 8.883, 18.6], [1.375, 8.069, 18.606], [-5.051, 3.278, 18.602], [0.557, 2.472, 18.589], [-1.844, 5.661, 18.61], [-4.639, 6.075, 20.87], [0.963, 5.284, 20.882], [-1.436, 8.465, 20.892], [-3.85, 11.685, 20.882], [-2.239, 2.861, 20.887], [-4.246, 8.89, 21.632], [1.363, 8.077, 21.672], [-5.032, 3.258, 21.623], [0.552, 2.497, 21.623], [-1.829, 5.653, 21.643]]}, "structure_relaxed_in_r2scan": {"lattice_angstrom": [[4.002, 8.004, 0.0], [-8.004, 4.002, 0.0], [1.188, -2.809, 38.882]], "species": ["Si", "Si", "Si", "Si", "Si", "Er", "Er", "Er", "Er", "Er", "Er", "Er", "Er", "Er", "Er", "P", "P", "P", "P", "P", "Er", "In", "In", "In", "In", "In", "P", "P", "P", "P", "P", "Ga", "Ga", "Ga", "Ga", "Ga", "P", "P", "P", "P", "P", "In", "In", "In", "In", "In", "P", "P", "P", "P", "P", "Ga", "Ga", "Ga", "Ga", "Ga", "P", "P", "P", "P", "P", "In", "In", "In", "In", "In", "P", "P", "P", "P", "P", "Ga", "Ga", "Ga", "Ga", "Ga", "P", "P", "P", "P", "P", "In", "In", "In", "In", "In", "P", "P", "P", "Ga", "P", "P", "Er", "Ga", "Ga", "Er", "Ga", "Ga", "Er", "P", "P", "P", "Er", "P", "P", "Er", "Er", "Er", "Er", "Er", "Er", "Er", "Er", "Si", "Si", "Si", "Si", "Si", "Si", "Si", "Si", "Si", "Si", "Er", "Er", "Er", "Er", "Er", "Er", "Er", "Er", "Er", "Er", "Si", "Si", "Si", "Si", "Si"], "cartesian_positions_angstrom": [[0.964, 6.523, -15.887], [-4.616, 7.295, -15.843], [0.157, 0.9, -15.86], [-1.422, 9.693, -15.862], [-2.245, 4.11, -15.846], [0.566, 3.693, -15.298], [-4.228, 10.104, -15.276], [-5.036, 4.514, -15.211], [-2.649, 1.298, -15.195], [-1.815, 6.903, -15.167], [1.044, 6.422, -12.964], [-1.458, 9.765, -12.888], [-2.225, 4.096, -12.834], [0.204, 0.903, -12.84], [-4.695, 7.336, -12.786], [0.502, 3.663, -12.632], [-4.194, 10.112, -12.591], [-5.022, 4.543, -12.432], [1.341, 9.259, -12.334], [-1.727, 6.906, -12.242], [0.008, 7.977, -10.199], [2.127, 5.636, -10.193], [-2.168, 10.14, -10.012], [-5.939, 6.622, -10.002], [-1.977, 2.62, -9.976], [-2.153, 5.499, -9.92], [0.034, 2.007, -8.499], [-0.06, 6.014, -8.348], [-3.97, 1.99, -8.321], [-4.074, 10.029, -8.356], [-4.063, 5.982, -8.331], [-4.014, 4.021, -6.999], [-3.975, 8.011, -7.063], [-0.016, 0.026, -7.1], [0.007, 3.968, -7.066], [-0.003, 7.994, -6.953], [-6.032, 4.002, -5.728], [2.007, 4.005, -5.74], [2.022, 8.006, -5.715], [-1.986, 3.994, -5.721], [-2.013, 8.014, -5.699], [-2.001, 10.005, -4.164], [-6.003, 6.003, -4.164], [2.001, 6.003, -4.164], [-2.001, 2.001, -4.164], [-2.001, 6.003, -4.164], [0.0, 10.005, -2.616], [-4.002, 6.003, -2.616], [-4.002, 10.005, -2.616], [0.0, 2.001, -2.616], [0.0, 6.003, -2.616], [-4.002, 4.002, -1.308], [-4.002, 8.004, -1.308], [0.0, 0.0, -1.308], [0.0, 4.002, -1.308], [0.0, 8.004, -1.308], [-6.003, 4.002, 0.0], [2.001, 4.002, 0.0], [2.001, 8.004, 0.0], [-2.001, 4.002, 0.0], [-2.001, 8.004, 0.0], [-2.001, 10.005, 1.549], [-6.003, 6.003, 1.549], [2.001, 6.003, 1.549], [-2.001, 2.001, 1.549], [-2.001, 6.003, 1.549], [0.0, 10.005, 3.098], [-4.002, 6.003, 3.098], [-4.002, 10.005, 3.098], [0.0, 2.001, 3.098], [0.0, 6.003, 3.098], [-4.002, 4.002, 4.406], [-4.002, 8.004, 4.406], [0.0, 0.0, 4.406], [0.0, 4.002, 4.406], [0.0, 8.004, 4.406], [-6.002, 3.862, 5.739], [2.027, 4.011, 5.742], [2.022, 8.092, 5.762], [-2.005, 3.989, 5.752], [-2.043, 8.034, 5.684], [-5.848, 5.906, 7.166], [-1.973, 6.041, 7.227], [-1.938, 9.906, 7.483], [2.172, 6.074, 7.251], [-1.87, 2.068, 7.424], [0.132, 6.267, 8.758], [0.245, 1.97, 8.888], [-4.03, 6.131, 8.95], [-0.637, 8.55, 9.408], [-3.169, 2.416, 9.707], [-4.19, 10.074, 9.365], [1.989, 3.982, 10.099], [-7.34, 4.097, 10.362], [-4.626, 4.225, 10.359], [-1.768, 5.931, 10.596], [-1.061, 2.914, 10.759], [-2.862, 8.594, 10.771], [0.172, 9.664, 12.69], [-3.382, 4.575, 12.634], [-1.029, 1.317, 12.71], [-0.284, 6.878, 12.774], [2.575, 6.521, 13.022], [-5.861, 7.721, 12.778], [-2.611, 10.093, 12.788], [-6.221, 4.876, 13.009], [-0.568, 4.128, 13.279], [-3.121, 7.329, 13.324], [-1.045, 1.305, 15.456], [-3.467, 4.479, 15.468], [-0.24, 6.908, 15.525], [-2.627, 10.098, 15.493], [-5.853, 7.701, 15.54], [-6.246, 4.89, 16.11], [-0.655, 4.096, 16.171], [-3.046, 7.287, 16.18], [2.56, 6.51, 16.1], [0.163, 9.702, 16.156], [-4.64, 6.093, 17.78], [0.957, 5.298, 17.796], [-1.434, 8.508, 17.775], [-3.845, 11.709, 17.709], [-2.247, 2.893, 17.74], [-4.248, 8.912, 18.448], [1.365, 8.097, 18.452], [-5.048, 3.3, 18.449], [0.561, 2.491, 18.448], [-1.841, 5.693, 18.458], [-4.638, 6.093, 20.71], [0.954, 5.299, 20.717], [-1.442, 8.497, 20.716], [-3.856, 11.697, 20.705], [-2.238, 2.895, 20.713], [-4.252, 8.909, 21.388], [1.361, 8.099, 21.409], [-5.041, 3.283, 21.39], [0.55, 2.507, 21.395], [-1.836, 5.677, 21.409]]}}], "notes_on_the_results": {"notes": ["in cells 1 and 2 the two interfaces together are rich in the semiconductor's anions, as the search could choose among a face's endings and add atoms; a real contact with fewer to draw on could have another barrier", "in all of its cells the two crystals have mixed, so the interface isn't abrupt: the barrier there is that of the mixed layer found, and not of the contact's own crystal and face, and the interface energy includes the heat of that reaction, as far as this thin cell and short search let it go", "the search could add or remove atoms at the chemical potentials given, as if from a reservoir, and the interface energy includes what that gained; had the two crystals been their only source, with pure elements left over or the alloy's proportions shifted, the same cells would give −0.02 J/m², or less if those elements reacted in turn", "along (001) this ordered alloy is a stack of pure planes, and the search tried only three of each face's four endings, so which parent compound's layer meets the contact, and a surplus of up to a plane, may come from that limit or from only a slight preference"]}, "run_times": ["structure search with the learned potential PET-MAD, 6 runs (105 to 140 atoms): 536 to 689 s each on 16 vCPUs (AMD EPYC).", "r²SCAN relaxation in our DFT code, 2 runs (110 to 138 atoms): 85 to 186 s each on 16 vCPUs (AMD EPYC, Intel Xeon).", "r²SCAN single point in our DFT code (110 atoms): 701 s on 16 vCPUs (Intel Xeon).", "r²SCAN single point in our DFT code (138 atoms): 351 s on 16 vCPUs (Intel Xeon)."]}